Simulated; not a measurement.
{"material": "amorphous Nb₆₆Ti₂₁Ta₁₃ oxide", "family": "optical oxide films and glasses", "design": {"base": "Nb", "second": "Ti", "second_percent": 21, "third": "Ta", "third_percent": 13, "fourth": null, "fourth_percent": 0}, "nominal_atomic_percent": {"Nb": 19.44, "O": 70.54, "Ta": 3.83, "Ti": 6.19}, "method": "One cell of this glass, which learned potentials quenched from the melt and DFT then relaxed. One cell's values scatter about the glass's. Springs kept the hot anions from pairing. So fast a quench leaves more disorder than a real glass has, and the composition may really crystallise or unmix. VASP then calculated the cells in r²SCAN+rVV10 at one k-point, without spin. A cell counts as relaxed if no force is over 0.15 eV/Å. A learned potential proposes how the ions follow a strain or a field, and directions in which it slides are pinned. That can leave one cell's modulus a fifth too high. The moduli are Voigt's averages, an upper bound. Neighbours are counted within 1.32 times the cation's usual distance to its three nearest anions, and their means are over the cations. The mean bond length averages each kind of bond's median. The formation energy is from the elements' crystals and molecules, whose runs had their own cutoff and k-meshes, with no correction. The electrons' responses are plain r²SCAN's. The spectrum is of independent electrons on a finer mesh, with the empty bands raised by HSE06's shift. Tauc's line is fitted where α is 30,000 to 200,000 per cm, and no gap is given where it ends well below the cells' lowest transitions. The index is at 633 nm, from ε∞ in a finite field, with that spectrum's dispersion.", "check_against_measurements": {"summary": "Against measurements on dense films and bulk glasses of oxides and oxynitrides, this method's mean error, and its root-mean-square error in a change, were: density 1% low and 5% (45 cases); Young's modulus 18% low and 21% (29 cases); index 1% high and 3% (34 cases); dielectric constant κ 3% low and 37% (76 cases); Tauc gap 13% low and 23% (31 cases, and 1 with no value). Over amorphous materials of all sorts, they were 1% high and 2% for 50 bond lengths, and 1% high and 13% for 53 coordination numbers. No formation energy or thermal conductivity was compared.", "properties": {"density": {"bar": "met", "least_change_taken_as_resolved": "12%"}, "Young's modulus": {"bar": "missed, with an error in a change of 21% (23% among films), against a bar of 11% and 64% for predicting no change", "least_change_taken_as_resolved": "26%"}, "refractive index": {"bar": "missed, with an error in a change of 4.1% among films, against a bar of 3.5% and 19% for predicting no change", "least_change_taken_as_resolved": "7%"}, "dielectric constant κ": {"bar": "missed, with an error in a change of 37% (45% among films), against a bar of 15% and 90% for predicting no change", "least_change_taken_as_resolved": "57%"}, "Tauc gap": {"bar": "missed, with an error in a change of 23%, against a bar of 9% and 39% for predicting no change", "least_change_taken_as_resolved": "26%"}, "mean bond length": {"bar": "missed, with an error in a change of 2.7% among films, against a bar of 2% and 22% for predicting no change", "least_change_taken_as_resolved": "4%"}, "mean coordination number": {"bar": "missed, with an error in a change of 13% (15% among films), against a bar of 10% and 69% for predicting no change", "least_change_taken_as_resolved": "17%"}}}, "atoms_in_the_cell": {"Nb": 19, "O": 69, "Ta": 3, "Ti": 7}, "density_g_per_cm3": 4.333, "mean_coordination": 5.414, "mean_bond_length_angstrom": 1.933, "formation_energy_ev_per_atom": -2.954, "static_dielectric_constant": 25.92, "refractive_index": 2.166, "tauc_gap_ev": 4.085, "electronic_dielectric_constant": 4.443, "hse06_gap_between_levels_at_gamma_ev": 4.115, "failures": ["It gave no elastic constants. They came out unstable, which this method's noise can cause."], "structure_from_the_learned_potential": {"cubic_cell_side_angstrom": 11.285, "positions_angstrom": {"Nb": [[2.169, 9.605, 2.582], [9.543, 6.897, 9.434], [7.246, 1.99, 0.142], [7.251, 4.275, 8.661], [4.271, 6.921, 5.032], [6.704, 9.657, 4.873], [10.028, 9.078, 3.469], [8.533, 0.87, 3.288], [10.256, 4.163, 10.998], [10.37, 9.281, 6.595], [3.774, 2.799, 0.672], [0.574, 6.291, 5.052], [6.358, 7.635, 7.803], [5.631, 0.334, 7.391], [9.143, 1.618, 6.939], [0.424, 0.94, 4.577], [1.055, 7.592, 10.998], [3.041, 11.007, 11.12], [6.141, 9.838, 10.666]], "O": [[2.115, 1.775, 0.73], [7.77, 6.422, 8.251], [10.356, 1.637, 3.143], [0.95, 9.367, 6.983], [3.476, 8.297, 2.238], [4.478, 6.574, 0.275], [0.131, 3.557, 1.409], [2.355, 6.83, 9.89], [4.001, 4.958, 5.335], [3.618, 4.778, 8.192], [7.337, 1.013, 7.326], [5.528, 11.021, 5.572], [10.972, 0.99, 0.205], [1.741, 9.179, 0.43], [5.868, 5.023, 9.698], [1.679, 1.922, 8.309], [8.907, 4.884, 9.71], [2.556, 9.759, 4.359], [5.721, 2.896, 0.677], [6.674, 9.263, 6.932], [10.797, 1.878, 5.901], [10.86, 10.524, 4.785], [10.866, 8.294, 10.114], [8.711, 3.3, 7.481], [6.116, 8.856, 1.065], [10.173, 1.274, 8.664], [1.579, 11.177, 9.924], [7.083, 2.648, 9.618], [6.181, 4.111, 7.122], [6.749, 6.227, 1.769], [1.855, 0.424, 5.759], [6.952, 8.698, 9.55], [5.667, 8.336, 4.088], [1.542, 2.334, 3.71], [7.155, 0.127, 11.283], [4.194, 1.171, 10.818], [4.799, 7.297, 8.796], [4.22, 9.655, 10.587], [3.325, 10.884, 1.684], [9.681, 5.335, 1.246], [8.413, 1.44, 5.035], [3.378, 4.214, 10.901], [8.998, 2.834, 0.016], [10.513, 5.673, 3.743], [0.331, 3.27, 10.096], [9.761, 8.003, 7.831], [9.439, 10.552, 2.533], [3.06, 2.816, 5.805], [4.615, 1.986, 7.495], [7.089, 10.816, 3.48], [9.561, 10.81, 7.081], [0.426, 8.706, 2.738], [4.562, 6.257, 3.293], [7.712, 1.964, 2.08], [8.615, 9.177, 5.044], [8.554, 7.334, 10.937], [3.89, 8.515, 6.256], [10.803, 7.938, 5.118], [2.361, 7.015, 5.022], [5.761, 10.965, 9.081], [11.015, 5.881, 10.144], [3.72, 3.313, 2.512], [0.993, 0.072, 2.657], [0.348, 5.468, 6.539], [5.769, 6.699, 6.282], [0.879, 6.472, 1.233], [8.935, 7.84, 2.581], [3.541, 10.971, 7.408], [1.589, 4.969, 3.642]], "Ta": [[4.037, 5.825, 9.786], [5.117, 7.36, 1.803], [0.384, 1.403, 9.686]], "Ti": [[2.629, 9.774, 6.248], [4.377, 3.921, 6.832], [2.778, 3.618, 4.052], [8.394, 6.666, 1.358], [0.466, 1.577, 1.692], [0.171, 5.166, 2.323], [2.78, 1.398, 7.049]]}}, "structure_relaxed_by_dft": {"cubic_cell_side_angstrom": 11.282, "positions_angstrom": {"Nb": [[2.169, 9.608, 2.584], [9.512, 6.907, 9.439], [7.248, 1.994, 0.13], [7.253, 4.282, 8.659], [4.266, 6.919, 5.02], [6.684, 9.668, 4.852], [10.022, 9.078, 3.48], [8.535, 0.888, 3.287], [10.265, 4.178, 10.99], [10.363, 9.281, 6.595], [3.768, 2.797, 0.654], [0.568, 6.289, 5.063], [6.34, 7.64, 7.787], [5.637, 0.323, 7.387], [9.153, 1.619, 6.944], [0.439, 0.933, 4.58], [1.039, 7.58, 11.001], [3.047, 10.982, 11.104], [6.175, 9.827, 10.658]], "O": [[2.101, 1.771, 0.701], [7.75, 6.422, 8.238], [10.356, 1.641, 3.153], [0.953, 9.364, 6.974], [3.485, 8.302, 2.235], [4.498, 6.587, 0.269], [0.138, 3.555, 1.424], [2.347, 6.826, 9.893], [3.975, 4.947, 5.32], [3.628, 4.783, 8.178], [7.344, 0.993, 7.325], [5.51, 11.028, 5.548], [10.952, 0.982, 0.219], [1.749, 9.162, 0.428], [5.872, 5.032, 9.703], [1.679, 1.921, 8.315], [8.914, 4.884, 9.679], [2.563, 9.76, 4.362], [5.709, 2.881, 0.672], [6.657, 9.277, 6.916], [10.803, 1.878, 5.902], [10.863, 10.519, 4.789], [10.816, 8.288, 10.15], [8.696, 3.3, 7.468], [6.156, 8.842, 1.056], [10.17, 1.303, 8.681], [1.565, 11.152, 9.928], [7.067, 2.647, 9.606], [6.179, 4.13, 7.116], [6.746, 6.207, 1.825], [1.865, 0.429, 5.76], [6.984, 8.698, 9.521], [5.66, 8.334, 4.042], [1.537, 2.338, 3.708], [7.167, 0.131, 11.271], [4.186, 1.161, 10.801], [4.794, 7.305, 8.795], [4.25, 9.643, 10.588], [3.317, 10.894, 1.679], [9.684, 5.315, 1.256], [8.414, 1.425, 5.04], [3.369, 4.223, 10.885], [8.986, 2.857, 0.002], [10.502, 5.667, 3.756], [0.357, 3.27, 10.125], [9.759, 7.999, 7.838], [9.432, 10.559, 2.548], [3.068, 2.8, 5.792], [4.625, 1.986, 7.496], [7.079, 10.814, 3.46], [9.577, 10.823, 7.086], [0.433, 8.706, 2.744], [4.545, 6.24, 3.289], [7.726, 1.984, 2.073], [8.613, 9.208, 5.039], [8.5, 7.287, 10.942], [3.92, 8.525, 6.248], [10.784, 7.937, 5.125], [2.353, 7.023, 5.044], [5.755, 10.953, 9.077], [11.008, 5.882, 10.152], [3.694, 3.305, 2.495], [1.0, 0.077, 2.664], [0.353, 5.447, 6.542], [5.757, 6.685, 6.268], [0.881, 6.474, 1.247], [8.959, 7.831, 2.562], [3.537, 10.964, 7.418], [1.595, 4.982, 3.656]], "Ta": [[4.032, 5.827, 9.795], [5.13, 7.37, 1.818], [0.392, 1.402, 9.703]], "Ti": [[2.636, 9.762, 6.25], [4.381, 3.918, 6.821], [2.784, 3.628, 4.053], [8.383, 6.638, 1.374], [0.47, 1.585, 1.688], [0.172, 5.164, 2.338], [2.789, 1.398, 7.06]]}}, "run_times": ["melt and quench on the learned potential PET-MAD-S 1.6 (with VASP's single points, to correct its pressure), 6 runs (98 to 102 atoms): 8,943 to 10,201 s each on 4 vCPUs (AMD EPYC).", "r²SCAN+rVV10 relaxation in VASP, 6 runs (98 to 102 atoms): 450 to 1,408 s each on 16 vCPUs (AMD EPYC).", "r²SCAN response to a field in VASP, 4 runs (98 to 102 atoms): 1,976 to 4,496 s each on 16 vCPUs (AMD EPYC, Intel Xeon).", "r²SCAN response to a field in VASP (again, by damped steps, as the Born charges had missed their sum rule), 3 runs (102 atoms): 3,196 to 7,719 s each on 16 vCPUs (AMD EPYC, Intel Xeon).", "r²SCAN+rVV10 force constants in VASP, 4 runs (98 to 102 atoms): 721 to 1,144 s each on 16 vCPUs (AMD EPYC).", "r²SCAN+rVV10 elastic constants in VASP, 5 runs (102 atoms): 966 to 1,979 s each on 16 vCPUs (AMD EPYC, Intel Xeon).", "HSE06 levels in VASP, 4 runs (98 to 102 atoms): 207 to 313 s each on 16 vCPUs (AMD EPYC, Intel Xeon).", "r²SCAN optical spectrum in VASP, 4 runs (98 to 102 atoms): 556 to 1,155 s each on 16 vCPUs (AMD EPYC, Intel Xeon).", "r²SCAN+rVV10 elastic constants in VASP, with no result: 1,213 s on 16 vCPUs (AMD EPYC)."]}